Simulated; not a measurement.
{"formula": "Sr7Ge6", "space_group": "Pnma", "property": "relaxed structure and formation energy", "method": {"name": "r²SCAN", "program": "dft", "known_error": "On alloys and other crystals with few anions or none in our tests, it missed measured formation enthalpies by 0.05 eV per atom and volumes by 1.5% on average. Its competing phases and elements may have used any of our builds. Put on one zero, their energies agreed within 0.13 meV per atom in nine of ten, but about one magnetic run in fifty ended in another state."}, "notes": ["A learned potential took the relaxation's first steps, and DFT finished it. No distortion of lower symmetry was looked for, except any that an order of spins or orbitals brings, so the crystal may be unstable against one.", "The hull is built from a list of measured and predicted phases of these elements, in the same method. Most of those were relaxed by a learned potential and then loosely by DFT, which in a few left the potential's cell as it was.", "The states at the Fermi level are averaged over about 0.1 eV.", "A label such as Sr1 counts that element's sites, in the structure's order.", "The formation energy is relative to fcc Sr (ferromagnetic in r²SCAN, unlike the real metal; the moments lower that metal by about 8 meV per Sr atom) and diamond Ge.", "Our list of phases has no other structure of this formula, so none was compared."], "caution": "Some of these results are doubtful; see the notes after them.", "structure": {"cell": {"a": 7.814, "b": 23.645, "c": 8.552}, "sites": [["Sr", "4c", 0.1999, 0.25, 0.0238], ["Sr", "8d", 0.0312, 0.1618, 0.6791], ["Sr", "8d", 0.1293, 0.6421, 0.8159], ["Sr", "8d", 0.1636, 0.5174, 0.1797], ["Ge", "4c", 0.0989, 0.25, 0.3828], ["Ge", "4c", 0.3226, 0.25, 0.5961], ["Ge", "8d", 0.0054, 0.5519, 0.5365], ["Ge", "8d", 0.2011, 0.0964, 0.9722]], "relaxed_in": "r²SCAN", "before_relaxation": {"source": "a calculated one from the Materials Project", "space_group": "Pnma", "cell": {"a": 7.839, "b": 23.752, "c": 8.612}, "sites": [["Sr", "4c", 0.1988, 0.25, 0.0281], ["Sr", "8d", 0.0288, 0.1623, 0.6803], ["Sr", "8d", 0.135, 0.64, 0.8173], ["Sr", "8d", 0.1618, 0.5183, 0.178], ["Ge", "4c", 0.0936, 0.25, 0.3822], ["Ge", "4c", 0.3234, 0.25, 0.5916], ["Ge", "8d", 0.0036, 0.5524, 0.5376], ["Ge", "8d", 0.1984, 0.0968, 0.9721]]}}, "values": {"formation_energy_eV_per_atom": -0.696, "energy_above_hull_meV_per_atom": 9, "cohesive_energy_eV_per_atom": 3.45, "band_gap_eV": 0.0, "states_at_fermi_level_per_eV_per_atom": 0.38, "unenhanced_sommerfeld_coefficient_mJ_per_K2_per_mol_of_atoms": 0.89, "density_g_per_cm3": 4.41, "volume_Å3_per_atom": 30.39, "magnetic_order": "ferromagnetic", "kind_of_order_is_decided_in_this_method": false, "net_moment_μB_per_formula_unit": 0.64, "dimensions_of_bonding": 3, "is_polar": false, "nearest_neighbours_Å": {"Ge–Ge": 2.53, "Sr–Ge": 3.12}, "neighbours": {"Sr1": "6 Ge (3 at 3.12 to 3.22 and 3 at 3.66 to 3.78 Å) and 8 Sr at 3.75 to 3.87 Å", "Sr2": "6 Ge at 3.17 to 3.33 Å and 8 Sr at 3.75 to 4.17 Å", "Sr3": "7 Ge at 3.33 to 3.84 Å and 10 Sr at 3.81 to 4.52 Å", "Sr4": "7 Ge at 3.21 to 3.65 Å and 8 Sr at 3.93 to 4.41 Å", "Ge1, Ge2 and Ge4": "1 Ge at 2.53 to 2.58 Å and 8 Sr at 3.12 to 3.78 Å", "Ge3": "2 Ge at 2.53 and 2.58 Å (112° apart) and 7 Sr (6 at 3.20 to 3.39 and 1 at 3.84 Å)"}, "lowest_mixture_of_other_formulas": [{"formula": "SrGe", "space_group": "Cmcm", "share_of_atoms": 0.769, "formation_energy_eV_per_atom": -0.721, "structure_is_from": "the Materials Project"}, {"formula": "Sr2Ge", "space_group": "Pnma", "share_of_atoms": 0.231, "formation_energy_eV_per_atom": -0.649, "structure_is_from": "the Materials Project"}], "energy_above_that_mixture_meV_per_atom": 9}, "notes_on_the_results": {"notes": ["The relaxed crystal is itself among the listed phases, one from the Materials Project, and the Materials Project or the COD lists a sample in its space group.", "The magnetic order is undecided, since a rougher run with opposed spins, which are slight within the atomic spheres, ended near or below parallel spins and wasn't followed up. DFT often gives a metal weak moments that the real one lacks, so this one's may not be real."]}, "run_times": {"relaxation_and_ground_state": ["The learned potential PET-MAD, first guess at the structure, which DFT may not use (52 atoms): 14 s on 4 vCPUs (AMD EPYC).", "r²SCAN single point, 14 runs: from 24 s (52 atoms, 24 k-points, light settings) to 2.6 min (52 atoms, 24 k-points, spin-polarised, light settings) on 16 vCPUs (AMD EPYC), summing to 17 min.", "r²SCAN relaxation, 2 runs (52 atoms, 32 k-points): 62 s (4 steps) and 2.9 min (spin-polarised, 5 steps) on 16 vCPUs (AMD EPYC).", "r²SCAN single point with band energies (52 atoms, 72 k-points, bands at 76 k-points, spin-polarised): 5.0 min on 16 vCPUs (AMD EPYC).", "Together these used 6.9 vCPU-hours."]}}